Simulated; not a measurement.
{"formula": "Fe6IrPt", "space_group": "P4/mmm", "property": "Mössbauer parameters", "of": {"nucleus": "193Ir"}, "method": {"name": "r²SCAN", "program": "dft", "known_error": "These runs use the DFT code's usual PAW data, as the ground state did."}, "notes": ["The hyperfine field rests on the calculated magnetic order, leaves out its orbital and dipolar parts, which can be as large, and isn't given as a value. It has hardly been tested at this nucleus, and may be several times off.", "Spin–orbit coupling is left out, which can move the gradients at and beside Ir and Pt. In our tests it moved some heavy elements' by next to nothing, and Bi's in Bi₂Se₃ by over half.", "The gradients are those of the magnetic state, whose order, uneven filling of the orbitals or slight distortion can give a site a gradient or an asymmetry that the structure's symmetry forbids.", "The remaining notes are on the crystal's structure and ground state.", "r²SCAN puts the magnetic metals Cr, Fe and Co too low in energy beside many of their compounds, so one that has been made can seem unstable, most of all where that element is among its competing phases.", "The magnetic orders were compared without spin–orbit coupling, which is strong on Ir, and can change which is lowest.", "r²SCAN can give a metal moments that are too large, or that the real one lacks, and can choose the wrong order."], "values": {"sites": {"Ir": {"isomer_shift_mm_per_s": 0.68, "quadrupole_splitting_mm_per_s": 0.95, "Vzz_1e21_V_per_m2": 6.13, "asymmetry": 0, "Vzz_axis": "along c", "contact_hyperfine_field_T": null}}}, "structure": {"cell": {"a": 5.902, "c": 2.958}, "sites": [["Fe", "2e", 0, 0.5, 0.5], ["Fe", "4j", 0.2481, 0.2481, 0], ["Ir", "1b", 0, 0, 0.5], ["Pt", "1d", 0.5, 0.5, 0.5]], "relaxed_in": "r²SCAN", "starting_structure": "a calculated one from the Alexandria database"}, "ground_state": {"method": "r²SCAN", "program": "dft", "energy_above_hull_meV_per_atom": 19, "magnetic_order": "ferromagnetic"}, "notes_on_the_results": {"notes": ["The parameters are for atoms at rest. Velocities are for the γ ray of 73 keV. The splitting has the sign of eQVzz, for the ground level's tabulated quadrupole moment Q of +751 mb (Stone, IAEA, INDC(NDS)-0833, 2021).", "At Ir the calculation gives a contact hyperfine field of −160.8 T, counted as positive along the crystal's net spin moment.", "By Löwdin's projections in the DFT code, Ir's d orbitals hold 8.14 electrons, and dxy + dx²−y² − (dxz + dyz)/2 − dz² is +0.06, with z along the axis of Vzz. These counts move charge from anions to cations, so they compare only between sites with like neighbours, and to about 0.03 electron. A positive imbalance makes Vzz more positive, but uneven p orbitals, which aren't counted, often outweigh it.", "The isomer shift is against Ir metal, from the density at the nucleus by a straight line that is fitted to the measured shifts of 7 sites. So few sites make the known error itself unsure, and five of them are complex ions, which we calculated in salts of our own choice."]}, "run_times": {"this_property": ["r²SCAN single point with electric field gradients (8 atoms, 3,872 k-points, spin-polarised): 43 s on 16 vCPUs (Intel Xeon).", "r²SCAN single point with electric field gradients on a coarser k-mesh as a check (8 atoms, 1,782 k-points, spin-polarised): 1.8 min on 4 vCPUs (Intel Xeon).", "r²SCAN single point (8 atoms, 792 k-points, spin-polarised): 77 s on 4 vCPUs (AMD EPYC).", "Together these used 24 vCPU-minutes."]}}